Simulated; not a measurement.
{"formula": "Mn3GeO4", "space_group": "Pmn2_1", "property": "relaxed structure and formation energy", "method": {"name": "r²SCAN+U (U = 1.7 eV on Mn)", "program": "dft", "known_error": "On oxides and halides with a U in our tests, it missed measured formation enthalpies by 0.03 eV per atom and volumes by 1% on average. Its competing phases and elements may have used one too. Put on one zero, their energies agreed within 0.13 meV per atom in nine of ten, but about one magnetic run in fifty ended in another state."}, "notes": ["A learned potential took the relaxation's first steps, and DFT finished it. No distortion of lower symmetry was looked for, except any that an order of spins or orbitals brings, so the crystal may be unstable against one.", "The hull is built from a list of measured and predicted phases of these elements, in the same method. Most of those were relaxed by a learned potential and then loosely by DFT, which in a few left the potential's cell as it was.", "The energies of the metals with a U, and of O₂, F₂ and Cl₂, each have a shift that is fitted to measured formation enthalpies.", "A label such as Mn1 counts that element's sites, in the structure's order.", "The formation energy is relative to Mn's fitted energy, diamond Ge and O₂'s fitted energy.", "Our list of phases has no other structure of this formula, so none was compared.", "A non-collinear magnetic order, of which none was calculated, may be lower.", "Its gap is called direct or indirect in the zone of the magnetic cell, which is twice as large as the crystal's primitive cell and folds its bands.", "In our tests on oxides, the gap in r²SCAN with a U missed measured ones by 0.5 eV on average, and was about as often too wide as too narrow.", "r²SCAN+U can choose the wrong magnetic order, or give one to a crystal that really has none."], "caution": "Some of these results are doubtful; see the notes after them.", "values": {"formation_energy_eV_per_atom": -1.687, "energy_above_hull_meV_per_atom": 177, "band_gap_eV": 1.92, "gap_is_direct": false, "least_direct_gap_eV": 2.06, "density_g_per_cm3": 4.53, "volume_Å3_per_atom": 13.82, "magnetic_order": "antiferromagnetic", "kind_of_order_is_decided_in_this_method": true, "net_moment_μB_per_formula_unit": 0.0, "dimensions_of_bonding": 3, "is_polar": true, "nearest_neighbours_Å": {"Mn–O": 1.93, "Ge–O": 1.94}, "neighbours": {"Mn1": "4 O (1 at 1.93, 2 at 2.11 and 1 at 2.13 Å) [MnO₄, with angles of 93, 106, 111 and 118°]", "Mn2": "4 O (1 at 1.94, 2 at 2.10 and 1 at 2.11 Å) and 1 Mn at 3.07 Å [MnO₄, with angles of 92, 102, 111 and 120°]", "Ge": "3 O (1 at 1.94 and 2 at 1.95 Å) [GeO₃ trigonal pyramid]", "O1": "1 Ge at 1.94 Å and 3 Mn (2 at 2.10 and 1 at 2.13 Å)", "O2": "3 Mn (1 at 1.93 and 2 at 1.94 Å)", "O3": "1 Ge at 1.95 Å and 3 Mn (1 at 2.10 and 2 at 2.11 Å)"}, "shortest_distances_of_other_pairs_Å": {"Mn–Ge": 3.14}, "lowest_mixture_of_other_formulas": [{"formula": "MnO", "space_group": "Fm-3m", "share_of_atoms": 0.5, "formation_energy_eV_per_atom": -1.97, "structure_is_from": "the Materials Project"}, {"formula": "Mn2GeO4", "space_group": "Imma", "share_of_atoms": 0.438, "formation_energy_eV_per_atom": -2.009, "structure_is_from": "the Materials Project"}, {"formula": "Ge", "share_of_atoms": 0.062}], "energy_above_that_mixture_meV_per_atom": 177}, "structure": {"cell": {"a": 6.471, "b": 5.523, "c": 6.186}, "sites": [["Mn", "2a", 0, 0.1713, 0], ["Mn", "4b", 0.2373, 0.34, 0.4937], ["Ge", "2a", 0, 0.8338, 0.5265], ["O", "2a", 0, 0.1529, 0.6556], ["O", "2a", 0, 0.8241, 0.0289], ["O", "4b", 0.2399, 0.6749, 0.6531]], "relaxed_in": "r²SCAN+U (U = 1.7 eV on Mn)", "before_relaxation": {"source": "a calculated one from the Alexandria database", "space_group": "Pmn2_1", "cell": {"a": 6.76, "b": 5.774, "c": 6.103}, "sites": [["Mn", "2a", 0, 0.1688, 0], ["Mn", "4b", 0.2421, 0.3363, 0.496], ["Ge", "2a", 0, 0.8336, 0.5226], ["O", "2a", 0, 0.1566, 0.6461], ["O", "2a", 0, 0.8248, 0.0347], ["O", "4b", 0.2433, 0.6726, 0.6434]]}}, "notes_on_the_results": {"notes": ["Through its 4 O, each Mn shares corners with 8 Mn (Mn–O–Mn 94 to 123°) and 3 Ge. Through its 3 O, Ge shares corners with 9 Mn.", "In its magnetic order, a distortion shifts atoms by up to 0.05 Å, which is averaged out in the structure that is given.", "Occupations of the d shells' natural orbitals, out of 1 for each spin, with U = 1.7 eV on Mn: Mn1, majority 1.00, 0.99 × 2, 0.98, 0.97 and minority 0.11, 0.08, 0.07, 0.04 × 2; Mn2, majority 1.00, 0.99 × 2, 0.98, 0.96 and minority 0.11, 0.08, 0.06, 0.05, 0.04."]}, "run_times": {"relaxation_and_ground_state": ["The learned potential PET-OMat, first guess at the structure, which DFT may not use (16 atoms): 12 s on 4 vCPUs (AMD EPYC).", "r²SCAN+U single point, 23 runs (spin-polarised): from 16 s (16 atoms, 36 k-points, light settings) to 29 s (32 atoms, 18 k-points, light settings) on 4 vCPUs (AMD EPYC), summing to 8.7 min.", "r²SCAN+U single point, 4 runs (spin-polarised): from 12 s (32 atoms, 18 k-points, light settings) to 46 s (32 atoms, 100 k-points) on 16 vCPUs (AMD EPYC), summing to 90 s.", "r²SCAN+U relaxation, 2 runs (spin-polarised, 8 steps): 43 s (16 atoms, 48 k-points) and 78 s (32 atoms, 24 k-points) on 16 vCPUs (AMD EPYC).", "r²SCAN+U single point with band energies, 2 runs (32 atoms, 100 k-points, spin-polarised): 74 s (bands at 41 k-points) and 96 s (bands at 77 k-points) on 16 vCPUs (AMD EPYC).", "Together these used 2.3 vCPU-hours."]}}